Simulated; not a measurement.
{"formula": "SrV2F6", "space_group": "P-31m", "property": "dielectric response", "method": {"name": "r²SCAN+U (U = 1 eV on V) finite displacements for the vibrations and the Born charges, by forces and Berry phases, and HSE06 perturbation theory for the electronic permittivity, at 0 K, in its magnetic order", "program": "dft", "known_error": "In our tests of this method on magnetic insulators in which HSE06 gave a value, most of them with a U, the electronic permittivity was typically 5% from the measured one (12 crystals, whose mean errors reached 10%), and the static one typically 7% (15, many measured at room temperature, whose mean errors reached 21%)."}, "notes": ["Perturbation theory here doesn't take r²SCAN with spin, so the electronic permittivity is HSE06's, on the same structure.", "The indices and the reflectance, at normal incidence, hold well below the gap and above the vibrations, and the polarisability is by Clausius and Mossotti's relation. A single permittivity is a mean over directions, and the single index and the reflectance follow from the mean electronic permittivity. The principal indices are listed lowest first, and the birefringence is their spread.", "Tensors have x along a and y in the plane of a and b, and a Born tensor is that of the atom at its site's listed position, with a row for each direction of the field.", "The listed frequencies are harmonic, at Γ and transverse, with each degenerate set given once. Stability away from Γ wasn't calculated.", "The remaining notes are on the crystal's structure and ground state.", "In our tests on five chlorides and bromides, the gap in r²SCAN with a U was up to 1.5 eV too narrow. We have tested no fluoride, whose gap may be several eV too narrow.", "r²SCAN+U can choose the wrong magnetic order, or give one to a crystal that really has none."], "structure": {"cell": {"a": 5.397, "c": 5.287}, "sites": [["Sr", "1a", 0, 0, 0], ["V", "2d", "1/3", "2/3", 0.5], ["F", "6k", 0.3543, 0, 0.2833]], "relaxed_in": "r²SCAN+U (U = 1 eV on V)", "starting_structure": "a calculated one from the Alexandria database"}, "values": {"static_permittivity": 5.21, "electronic_permittivity": 2.18, "ionic_permittivity": 3.02, "refractive_index": 1.48, "principal_refractive_indices": [1.452, 1.49, 1.49], "birefringence": 0.039, "reflectance_below_the_gap": 0.037, "electronic_polarisability_Å3_per_formula_unit": 9.0, "static_permittivity_tensor": [[5.09, 0, 0], [0, 5.09, 0], [0, 0, 5.43]], "electronic_permittivity_tensor": [[2.22, 0, 0], [0, 2.22, 0], [0, 0, 2.11]], "born_charges_e": [{"site": "Sr", "mean": 2.54, "tensor": [[2.41, 0, 0], [0, 2.41, 0], [0, 0, 2.8]]}, {"site": "V", "mean": 1.97, "tensor": [[2.14, 0, 0], [0, 2.14, 0], [0, 0, 1.63]]}, {"site": "F", "mean": -1.08, "tensor": [[-0.98, 0, -0.41], [0, -1.25, 0], [-0.42, 0, -1.01]]}], "infrared_active_frequencies_cm-1": [99, 142, 169, 234, 354, 396, 423], "permittivity_that_each_adds": [0.67, 0.99, 0.0, 0.12, 0.01, 0.91, 0.32], "other_optical_frequencies_cm-1": [137, 160, 202, 232, 330, 362, 392, 413, 445], "highest_polar_longitudinal_frequency_cm-1": 517}, "ground_state": {"method": "r²SCAN+U", "program": "dft", "energy_above_hull_meV_per_atom": 28, "magnetic_order": "antiferromagnetic"}, "notes_on_the_results": {"notes": ["Of the 3.02 that the ions add to the mean permittivity, 0.99 comes from the vibration at 142 cm⁻¹ (kinetic energy 56% Sr and 39% F), 0.91 from that at 396 cm⁻¹ (61% F and 39% V) and 0.67 from that at 99 cm⁻¹ (69% F and 31% Sr). The polar vibrations' mean frequency, weighted by what each adds and taken over inverse squares, is 155 cm⁻¹.", "The lowest optical vibration's kinetic energy is 69% F and 31% Sr, and the highest one's 100% F.", "The structure's symmetry forbids piezoelectricity.", "For comparison, the crystal was relaxed again and calculated wholly in PBEsol, with a U of 2.4 eV on V. Its volume there is 0.9% smaller. Its gap on the k-mesh is then 2.48 eV. That gives a mean electronic permittivity of 2.39 and a static one of 5.51, with the lowest vibration at 103 cm⁻¹. That relaxation, and any run in PBEsol with phonons or Berry phases, count in this record's times, but not in its values."]}, "run_times": {"this_property": ["r²SCAN+U finite-difference Γ-point phonons with their ground state (9 atoms, 5×5×5 k-mesh, spin-polarised): 57 s on 16 vCPUs (AMD EPYC).", "r²SCAN+U single point with Berry-phase polarisation (9 atoms, 6×6×6 k-mesh, spin-polarised): 16 s on 4 vCPUs (Intel Xeon).", "r²SCAN+U single point with Berry-phase polarisation, 6 runs (9 atoms, 6×6×6 k-mesh, spin-polarised): 14 to 20 s each on 16 vCPUs (AMD EPYC), summing to 96 s.", "HSE06 single point (9 atoms, 4×4×4 k-mesh, spin-polarised): 26 s on 16 vCPUs (AMD EPYC).", "HSE06 DFPT permittivity and Born charges with their ground state (9 atoms, 4×4×4 k-mesh, further k-points of its own for the field's response, spin-polarised): 98 s on 32 vCPUs (AMD EPYC).", "PBEsol+U single point, 2 runs (9 atoms, spin-polarised): 8 s (81 k-points) and 13 s (7×7×7 k-mesh) on 4 vCPUs (AMD EPYC).", "PBEsol+U relaxation (9 atoms, 81 k-points, spin-polarised, 5 steps): 12 s on 4 vCPUs (AMD EPYC).", "PBEsol+U single point with band energies, 2 runs (9 atoms, 7×7×7 k-mesh, spin-polarised): 14 s (bands at 6 k-points) and 23 s (bands at 66 k-points) on 4 vCPUs (AMD EPYC).", "PBEsol+U DFPT Γ-point phonons, permittivity and Born charges with their ground state (9 atoms, 5×5×5 k-mesh, further k-points of its own for the field's response, spin-polarised): 32 s on 16 vCPUs (AMD EPYC).", "Together these used 1.9 vCPU-hours."]}}